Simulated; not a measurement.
{"formula": "Zr3TiPd2", "space_group": "Cmmm", "property": "relaxed structure and formation energy", "method": {"name": "r²SCAN", "program": "dft", "known_error": "On alloys and other crystals with few anions or none in our tests, it missed measured formation enthalpies by 0.05 eV per atom and volumes by 1.5% on average. Its competing phases and elements may have used any of our builds. Put on one zero, their energies agreed within 0.13 meV per atom in nine of ten, but about one magnetic run in fifty ended in another state."}, "notes": ["A learned potential took the relaxation's first steps, and DFT finished it. No distortion of lower symmetry was looked for, except any that an order of spins or orbitals brings, so the crystal may be unstable against one.", "The hull is built from a list of measured and predicted phases of these elements, in the same method. Most of those were relaxed by a learned potential and then loosely by DFT, which in a few left the potential's cell as it was.", "In our tests the cohesive energies of 22 transition metals missed by 0.4 eV per atom on average, and a compound carries its elements' errors in proportion.", "The states at the Fermi level are averaged over about 0.1 eV.", "A label such as Zr1 counts that element's sites, in the structure's order.", "The formation energy is relative to ω-Zr (lower in r²SCAN than its usual form), ω-Ti (lower in r²SCAN than its usual form) and fcc Pd (ferromagnetic in r²SCAN, unlike the real metal; the moments lower that metal by about 10 meV per Pd atom)."], "caution": "Some of these results are doubtful; see the notes after them.", "structure": {"cell": {"a": 4.726, "b": 14.977, "c": 3.257}, "sites": [["Zr", "2a", 0, 0, 0], ["Zr", "4i", 0, 0.328, 0], ["Ti", "2c", 0.5, 0, 0.5], ["Pd", "4j", 0, 0.1506, 0.5]], "relaxed_in": "r²SCAN", "before_relaxation": {"source": "a calculated one from the Alexandria database", "space_group": "Cmmm", "cell": {"a": 4.856, "b": 14.92, "c": 3.174}, "sites": [["Zr", "2a", 0, 0, 0], ["Zr", "4i", 0, 0.3286, 0], ["Ti", "2c", 0.5, 0, 0.5], ["Pd", "4j", 0, 0.1555, 0.5]]}}, "values": {"formation_energy_eV_per_atom": -0.394, "energy_above_hull_meV_per_atom": 87, "cohesive_energy_eV_per_atom": 5.39, "band_gap_eV": 0.0, "states_at_fermi_level_per_eV_per_atom": 0.8, "unenhanced_sommerfeld_coefficient_mJ_per_K2_per_mol_of_atoms": 1.88, "density_g_per_cm3": 7.7, "volume_Å3_per_atom": 19.21, "magnetic_order": "antiferromagnetic", "kind_of_order_is_decided_in_this_method": true, "net_moment_μB_per_formula_unit": 0.0, "dimensions_of_bonding": 3, "is_polar": false, "nearest_neighbours_Å": {"Zr–Pd": 2.78, "Zr–Ti": 2.87}, "neighbours": {"Zr1": "4 Pd at 2.78 Å, 4 Ti at 2.87 Å and 6 Zr (2 at 3.26 and 4 at 3.50 Å)", "Zr2": "6 Pd (4 at 2.89 and 2 at 3.12 Å), 2 Ti at 3.05 Å and 6 Zr (2 at 3.26, 2 at 3.32 and 2 at 3.50 Å)", "Ti": "8 Zr (4 at 2.87 and 4 at 3.05 Å), 2 Ti at 3.26 Å and 4 Pd at 3.27 Å", "Pd": "8 Zr (2 at 2.78, 4 at 2.89 and 2 at 3.12 Å), 2 Pd at 3.26 Å and 2 Ti at 3.27 Å [distorted anticuboctahedron]"}, "lowest_mixture_of_other_formulas": [{"formula": "Zr2Pd", "space_group": "I4/mmm", "share_of_atoms": 0.75, "formation_energy_eV_per_atom": -0.49, "structure_is_from": "the Materials Project"}, {"formula": "Ti2Pd", "space_group": "I4/mmm", "share_of_atoms": 0.25, "formation_energy_eV_per_atom": -0.453, "structure_is_from": "the Materials Project"}], "energy_above_that_mixture_meV_per_atom": 87}, "notes_on_the_results": {"notes": ["Another structure of this formula, one from OQMD in space group P4mm, lies 68 meV per atom below the crystal. That structure has a formation energy of −0.462 eV per atom and 19.0 Å³ per atom, and is listed with 6 atoms in its primitive cell. On its own mesh of k-points, that structure's gap is zero in r²SCAN.", "Only some starts reach its moments, and DFT often gives such a metal moments that the real one lacks, so this one's may not be real."]}, "run_times": {"relaxation_and_ground_state": ["The learned potential PET-MAD, first guess at the structure, which DFT may not use (6 atoms): 9 s on 4 vCPUs (AMD EPYC).", "r²SCAN single point, 27 runs: from 8 s (6 atoms, 288 k-points, light settings) to 59 s (6 atoms, 768 k-points, spin-polarised) on 4 vCPUs (Intel Xeon), summing to 10 min.", "r²SCAN single point, 9 runs (spin-polarised): from 7 s (12 atoms, 144 k-points, light settings) to 43 s (24 atoms, 80 k-points, light settings) on 16 vCPUs, summing to 3.0 min.", "r²SCAN relaxation, 7 runs: from 7 s (6 atoms, 336 k-points, spin-polarised, 6 steps) to 2.7 min (24 atoms, 96 k-points, spin-polarised, 8 steps) on 16 vCPUs, summing to 4.8 min.", "r²SCAN single point with band energies (12 atoms, 384 k-points, bands at 190 k-points, spin-polarised): 54 s on 16 vCPUs (Intel Xeon).", "Together these used 3.0 vCPU-hours."]}}